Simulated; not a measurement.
{"formula": "MgTa2O6", "space_group": "P4_2/mnm", "property": "the electronic and static permittivities, Born charges and optical vibrations at Γ", "method": {"name": "the dielectric response, starting from the crystal as relaxed in PBE0", "program": "our DFT code", "run_in": "PBE0", "by_quantity": ["birefringence: PBE0, of the electrons alone, at long wavelengths; in size", "refractive index: PBE0, of the electrons alone, at long wavelengths"], "in_general": "Perturbation theory gives the electronic permittivity and, except in most magnets, the Born charges. Where it can't take the ground state's functional, another stands in. Harmonic vibrations give the ions' part. Against measurements, r²SCAN's electronic permittivity was typically 5% off (HSE06's 2%), at worst 31% high or 66% low, and the top frequency 3%. Across 120 crystals, r²SCAN's static permittivity was typically 4% off below 20, and 21% above. Our DFT code gives the electrons' response and force constants. A repeat uses VASP. Our own scripts take slopes where runs give only forces or Berry phases, impose symmetry and sum rules, find the modes, and apply Gonze and Lee's formulas.", "caveats": ["Our DFT code calculated the response to a field and the vibrations at Γ by perturbation theory in PBE0, for the relaxed crystal. The force constants come from a coarser k-mesh than usual, and are corrected by the change that r²SCAN shows between the two. The field's k-mesh was a little too coarse. So the response is corrected by two thirds of the change that r²SCAN shows from that mesh to a converged one, since HSE06's electronic permittivity changed by about that share in our tests.", "Those differ slightly, which adds to the error of any difference between the runs, and can by itself fail a check."]}, "values": {"electronic_permittivity": 4.33, "static_permittivity": 30.6, "refractive_index": 2.082, "birefringence": 0.09, "lowest_optical_vibration_at_Γ_in_cm⁻¹": 28, "highest_vibration_at_Γ_without_the_longitudinal_shift_in_cm⁻¹": 905, "highest_vibration_at_Γ_with_the_longitudinal_shift_in_cm⁻¹": 905}, "structure": {"cell": {"a": 4.722, "c": 9.187}, "sites": [["Mg", "2a", 0, 0, 0], ["Ta", "4e", 0, 0, 0.3321], ["O", "4f", 0.3117, 0.3117, 0], ["O", "8j", 0.2975, 0.2975, 0.3238]], "relaxed_in": "PBE0", "starting_structure": "a measured one from the Crystallography Open Database"}, "notes_on_the_results": {"notes": ["Our DFT code calculated the response to a field and the vibrations at Γ by perturbation theory in PBE0, for the relaxed crystal. The force constants come from a coarser k-mesh than usual, and are corrected by the change that r²SCAN shows between the two. The field's k-mesh was a little too coarse. So the response is corrected by two thirds of the change that r²SCAN shows from that mesh to a converged one, since HSE06's electronic permittivity changed by about that share in our tests. Uncorrected, its mean is 4.32.", "Electronic permittivity ε∞, with the ions held: 4.21 in the plane of a and b and 4.59 along c, with a mean of 4.33. Well below the gap and above the vibrations, the mean gives a refractive index of 2.082, and the birefringence is 0.090, with the higher index for a field along c.", "Born charges in e, as means over directions: Mg +2.35 (principal values +2.06, +2.48 and +2.53), Ta +7.02 (principal values +6.01, +7.45 and +7.61), O1 −2.57 (principal values −4.02, −2.42 and −1.27), O2 −2.82 (principal values −5.21, −1.89 and −1.35).", "Static permittivity, with the ions free and the cell held: 30.5 in the plane of a and b and 30.7 along c, with a mean of 30.6. Of the 26.2 that the ions add to the mean, 13.4 comes from the vibration at 214 cm⁻¹ (kinetic energy 75% O and 23% Ta) and 8.28 from that at 280 cm⁻¹ (79% O and 21% Ta). The polar vibrations' mean frequency, weighted by what each adds and taken over inverse squares, is 247 cm⁻¹.", "Optical vibrations at Γ, without the longitudinal shift, run from 28 to 905 cm⁻¹, and number 51. The lowest one's kinetic energy is 100% Ta, and the highest one's 98% O. With the field that a long polar wave brings, the polar vibrations reach 898 cm⁻¹ at most, so the highest frequency is still the 905 of one that isn't polar."]}, "run_times": {"this_calculation": ["Our DFT code, PBE0 DFPT Γ-point phonons with their ground state (18 atoms, 18 k-points): 5.5 min on 16 vCPUs (AMD EPYC).", "Our DFT code, r²SCAN DFPT Γ-point phonons with their ground state (18 atoms, 18 k-points): 21 s on 4 vCPUs (AMD EPYC).", "Our DFT code, r²SCAN DFPT Γ-point phonons with their ground state (18 atoms, 75 k-points): 28 s on 16 vCPUs (Intel Xeon).", "Our DFT code, PBE0 single point (18 atoms, 18 k-points): 8 s on 16 vCPUs (AMD EPYC).", "Our DFT code, PBE0 DFPT permittivity and Born charges with their ground state (18 atoms, 18 k-points): 77 s on 16 vCPUs (AMD EPYC).", "Our DFT code, r²SCAN DFPT permittivity and Born charges with their ground state (18 atoms, 18 k-points): 31 s on 4 vCPUs (AMD EPYC).", "Our DFT code, r²SCAN DFPT permittivity and Born charges with their ground state (18 atoms, 75 k-points, 75-point k-mesh for the density and further k-points of its own for the field's response): 11 s on 16 vCPUs (Intel Xeon).", "Together these used 2.1 vCPU-hours."]}}